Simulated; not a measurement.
{"formula": "Cs2LiPS4", "space_group": "Fddd", "property": "relaxed structure and formation energy", "method": {"name": "r²SCAN+rVV10", "program": "dft"}, "notes": ["A learned potential took the relaxation's first steps, and DFT finished it. No distortion of lower symmetry was looked for, except any that an order of spins or orbitals brings, so the crystal may be unstable against one.", "The hull is built from a list of measured and predicted phases of these elements, in the same method. Most of those were relaxed by a learned potential and then loosely by DFT, which in a few left the potential's cell as it was.", "The formation energy is relative to bcc Cs, bcc Li, black P (measured enthalpies usually start from red P or else from white P, which lies higher) and orthorhombic S₈.", "The gap in r²SCAN+rVV10 is typically 20 to 30% too narrow, by our tests."], "values": {"formation_energy_eV_per_atom": -1.192, "energy_above_hull_meV_per_atom": 29, "cohesive_energy_eV_per_atom": 3.57, "band_gap_eV": 3.06, "gap_is_direct": true, "least_direct_gap_eV": 3.06, "density_g_per_cm3": 3.07, "volume_Å3_per_atom": 29.22, "magnetic_order": "none", "dimensions_of_bonding": 3, "is_polar": false, "nearest_neighbours_Å": {"P–S": 2.05, "Li–S": 2.38, "Cs–S": 3.47}, "neighbours": {"Cs": "8 S at 3.47 to 3.86 Å [2 more S at 4.55 Å]", "Li": "4 S at 2.38 Å [LiS₄, with angles of 89 and 121°]", "P": "4 S at 2.05 Å", "S": "1 P at 2.05 Å, 1 Li at 2.38 Å and 4 Cs at 3.47 to 3.86 Å"}, "shortest_distances_of_other_pairs_Å": {"Cs–P": 4.05}, "lowest_mixture_of_other_formulas": [{"formula": "Cs3PS4", "space_group": "Pnma", "share_of_atoms": 0.667, "formation_energy_eV_per_atom": -1.246, "structure_is_from": "OQMD"}, {"formula": "Li3PS4", "space_group": "Pmn2_1", "share_of_atoms": 0.333, "formation_energy_eV_per_atom": -1.076, "structure_is_from": "OQMD"}], "energy_above_that_mixture_meV_per_atom": -2}, "structure": {"origin_choice": 2, "cell": {"a": 5.8, "b": 13.316, "c": 24.214}, "sites": [["Cs", "16g", 0.125, 0.125, 0.3008], ["Li", "8a", 0.125, 0.125, 0.125], ["P", "8b", 0.125, 0.125, 0.625], ["S", "32h", 0.0822, 0.2868, 0.8264]], "relaxed_in": "r²SCAN+rVV10", "before_relaxation": {"source": "a calculated one from the Alexandria database", "space_group": "Fddd", "origin_choice": 2, "cell": {"a": 5.878, "b": 13.856, "c": 24.928}, "sites": [["Cs", "16g", 0.125, 0.125, 0.302], ["Li", "8a", 0.125, 0.125, 0.125], ["P", "8b", 0.125, 0.125, 0.625], ["S", "32h", 0.0796, 0.2889, 0.8278]]}}, "notes_on_the_results": {"notes": ["Through its 4 S, Li shares edges with 2 P. Through its 4 S, P shares edges with 2 Li. That count leaves out Cs.", "The crystal lies 29 meV per atom above another structure of this formula, one from our own calculations in space group C2/c. That structure has a formation energy of −1.220 eV per atom and 29.7 Å³ per atom, and is listed with 16 atoms in its primitive cell. On its own mesh of k-points, that structure's gap is 3.1 eV in r²SCAN+rVV10.", "The relaxed crystal is itself among the listed phases, one from Alexandria.", "No moments survive from a start with parallel spins.", "The band gap is direct, at Γ."], "on_the_method": {"known_error": "On compounds with a large volume per atom in our tests, it missed measured formation enthalpies by 0.06 eV per atom and volumes by 1.7% on average. Its competing phases and elements may have used any of our builds. Put on one zero, their energies agreed within 0.13 meV per atom in nine of ten, but about one magnetic run in fifty ended in another state."}}, "run_times": {"relaxation_and_ground_state": ["The learned potential PET-MAD, first guess at the structure, which DFT may not use (16 atoms): 14 s on 4 vCPUs (Intel Xeon).", "r²SCAN+rVV10 single point (16 atoms, 20 k-points, spin-polarised): 15 s on 4 vCPUs (Intel Xeon).", "r²SCAN+rVV10 single point (16 atoms, 120 k-points): 8 s on 16 vCPUs (AMD EPYC).", "r²SCAN+rVV10 relaxation (16 atoms, 20 k-points, 6 steps): 8 s on 16 vCPUs (Intel Xeon).", "r²SCAN+rVV10 single point with band energies (16 atoms, 20 k-points, bands at 42 k-points): 7 s on 16 vCPUs (AMD EPYC).", "r²SCAN+rVV10 single point with band energies (16 atoms, 20 k-points, bands at 4 k-points): 22 s on 4 vCPUs (Intel Xeon).", "Together these used 9.5 vCPU-minutes."]}}